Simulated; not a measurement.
{"formula": "TlCdMoF7", "space_group": "Cmcm", "property": "electric field gradients and quadrupole couplings", "method": {"name": "r²SCAN+U (U = 2.7 eV on Mo)", "program": "dft", "known_error": "In our tests on 74 crystals, none a known magnet or with a U, 83 quadrupole couplings lay typically 10% from the measured ones, but small ones can be far off, and in four salts with nearly degenerate d orbitals Fe's Mössbauer splittings were mostly 1.6 to 3 times too large."}, "notes": ["The gradients are for atoms at rest. Vzz is the tensor's principal value of largest size. A coupling is the size of eQVzz/h, for the isotope's tabulated quadrupole moment Q (Stone, IAEA, INDC(NDS)-0833, 2021). A site's number counts its element's sites in the structure's order.", "Spin–orbit coupling is left out, which can move the gradients at and beside Tl. In our tests it moved some heavy elements' by next to nothing, and Bi's in Bi₂Se₃ by over half.", "We haven't compared a gradient at Tl with measurement, so the known error doesn't cover it.", "The gradients are those of the magnetic state, whose order, uneven filling of the orbitals or slight distortion can give a site a gradient or an asymmetry that the structure's symmetry forbids. Where it makes a site's atoms differ, the largest is given. An NQR line leaves out the hyperfine field of that order, which would split it.", "The remaining notes are on the crystal's structure and ground state.", "The gap in r²SCAN+U may be too narrow, but a U on Mo or W can also open a gap in a crystal that is really a metal.", "r²SCAN+U can choose the wrong magnetic order, or give one to a crystal that really has none."], "caution": "Some of these results are doubtful; see the notes after them.", "structure": {"cell": {"a": 6.756, "b": 10.905, "c": 8.46}, "sites": [["Tl", "4a", 0, 0, 0], ["Cd", "4c", 0, 0.3095, 0.25], ["Mo", "4c", 0, 0.6956, 0.25], ["F", "4c", 0, 0.5144, 0.25], ["F", "8f", 0, 0.298, 0.5118], ["F", "8g", 0.1731, 0.8488, 0.25], ["F", "8g", 0.2109, 0.1428, 0.25]], "relaxed_in": "r²SCAN+U (U = 2.7 eV on Mo)", "starting_structure": "a calculated one from the Open Quantum Materials Database"}, "values": {"sites": {"Tl": {"Vzz_1e21_V_per_m2": -5.57, "asymmetry": 0.84}, "Cd": {"Vzz_1e21_V_per_m2": -3.04, "asymmetry": 0.3}, "Mo": {"Vzz_1e21_V_per_m2": -15.0, "asymmetry": 0.24, "Vzz_axis": "along c (towards a neighbouring F)", "isotope": "95Mo", "quadrupole_coupling_size_MHz": 8.0, "highest_NQR_line_MHz": 2.37}, "F1": {"Vzz_1e21_V_per_m2": 14.2, "asymmetry": 0.13}, "F2": {"Vzz_1e21_V_per_m2": 12.0, "asymmetry": 0.07}, "F3": {"Vzz_1e21_V_per_m2": 9.48, "asymmetry": 0.19}, "F4": {"Vzz_1e21_V_per_m2": 9.92, "asymmetry": 0.14}}}, "ground_state": {"method": "r²SCAN+U", "program": "dft", "energy_above_hull_meV_per_atom": 0, "magnetic_order": "ferromagnetic", "kind_of_order_is_decided_in_this_method": false}, "notes_on_the_results": {"notes": ["By Löwdin's projections, Mo's d orbitals hold 3.73 electrons, and dxy + dx²−y² − (dxz + dyz)/2 − dz² is −0.63, with z along the axis of Vzz. These counts move charge from anions to cations, so they compare only between sites with like neighbours, and to about 0.03 electron. A positive imbalance makes Vzz more positive, but uneven p orbitals, which aren't counted, often outweigh it.", "Where the asymmetry is near 1, Vzz's sign and axis say little.", "The remaining notes are on the crystal's structure and ground state.", "The magnetic order is undecided, since the lowest states are too close to rank with confidence.", "The gap depends on the order: in r²SCAN+U and on the same k-points, another state, with opposed spins and no net moment, has a gap that is 0.16 eV wider.", "The electrons with a U may settle in several states, and this is the lowest that a search found in this cell."]}, "run_times": {"this_property": ["r²SCAN+U single point with electric field gradients (20 atoms, 144 k-points, spin-polarised): 28 s on 16 vCPUs (Intel Xeon).", "r²SCAN+U single point (20 atoms, 144 k-points, spin-polarised): 17 s on 16 vCPUs (AMD EPYC).", "Together these used 12 vCPU-minutes."]}}